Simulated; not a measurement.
{"title": "Selective deposition: Ru(EtCp)₂ [bis(ethylcyclopentadienyl)ruthenium] on a layer of the inhibitor BuSH [butanethiol] on hydroxylated monoclinic ZrO₂(-111), with 4.5 bridging OH per nm²", "layer": {"each_molecule_binds_by": "BuSH + OH* → C₄H₉S* + H₂O", "molecules_in_the_full_cell": 4, "molecules_per_nm2": 3.0, "note": "The layer is taken as given here, whether or not it would form and last at a process's temperature."}, "notation": "A star marks what is bound to the surface, and an inhibitor's group is written as its formula in square brackets.", "series": [{"series": "Selective deposition: Ru(EtCp)₂ [bis(ethylcyclopentadienyl)ruthenium] on a layer of BuSH [butanethiol] on each surface", "what_changes": "the surface"}, {"series": "Selective deposition: each precursor on a layer of BuSH [butanethiol] on hydroxylated monoclinic ZrO₂(-111), with 4.5 bridging OH per nm²", "what_changes": "the precursor"}, {"series": "Selective deposition: Ru(EtCp)₂ [bis(ethylcyclopentadienyl)ruthenium] on a layer of each inhibitor on hydroxylated monoclinic ZrO₂(-111), with 4.5 bridging OH per nm²", "what_changes": "the inhibitor"}], "method": {"slab": "The slab was cut from the bulk crystal, with 3 trilayers, of which the lowest is held. Water was split on it, at places that were sought with the learned potential PET-MAD and ranked in r²SCAN+rVV10. Its back has the same ending, which is held too. Learned potentials proposed the layer's packing. For this record DFT relaxed all but the 45 held atoms of the slab's 174 (Zr₃₆C₁₆H₄₄S₄O₇₄), in a periodic cell of 11.97 by 12.18 Å at 114° (1.33 nm²) that is 32.5 Å high. Those atoms and that height are the full layer's.", "dft": "Plane-wave PAW DFT, with a cutoff of 540 eV (around which the plane waves fade out), the Γ point alone, Gaussian smearing of 0.01 eV and a dipole correction. Each gas is one molecule in a box, at the same cutoff. Structures were converged on r²SCAN+rVV10's own forces, to 0.05 eV/Å, or at worst 0.1, unless a doubt says otherwise, by our optimiser, in which a learned potential only chooses the next point. Each energy is then a single point with a search for lower electronic states, magnetic ones included. The values in HSE06-D3(BJ), optB88-vdW, rev-vdW-DF2 and ωB97M-V are such single points on r²SCAN+rVV10's structures, and not those methods' own minima or saddles.", "search": "The structures were proposed by the potential PET-MAD (PET-MAD-S 1.6, learned from r²SCAN without spin), with D3(BJ) added. For binding, the whole precursor was dropped on the layer from up to 28 starts, and the lowest were briefly annealed with the layer. A reaction's own start counts as bound too, unless the potential's way in to it has a hump that would hinder it. A lower start behind such a hump is noted, or listed as a reaction if it binds by over 1.8 eV. Each search's energies count from the lowest, in DFT, of a few forms of the layer alone, among them any lower one that it had itself made. These reactions were searched, unless a note says otherwise: the sort that is fastest on the clean face and up to two others, at the roomiest places that the layer leaves, and the likeliest of a few sorts of attack on the inhibitor. For each, the precursor was lowered into the layer from up to 28 starts, held with its bonds half made, and annealed. The lowest structures were climbed to saddles, or scanned along those bonds. Where the top was low, the precursor was also drawn back out by stages, to look for a higher point on its way in. DFT then converged the best path's top and its products, but didn't follow the path between them. A saddle has a negative curvature in DFT along the reacting bonds, and may have soft unstable motions besides. Where none was reached, the top is a structure that springs held, without the springs' energy, which can lie above or below the true saddle. Where the way in has a top too, the values are for the one whose free energy at 500 K is estimated to be higher, and each rate takes whichever is higher by its own method and temperature. A second learned potential also annealed some of the best structures, and its structure is used where DFT found that clearly lower. A lower pose or path, or another reaction altogether, may exist.", "warnings": "The optimiser's points go through the program's interface for dynamics, which can warn of a trajectory's energy whenever the search jumps to an unrelated structure. A real change of electronic state at a given structure shows against its single point, and is then listed as a doubt.", "states": "All of these are r²SCAN+rVV10's, unless a key names another method. An atom's number is its place in the cell, and a bonded neighbour is any atom within about 1.3 times the sum of the covalent radii, which at a saddle can be a mere contact. Energies count from the surface before the step, with any arriving gas far away. A slab's gap and edges are those of the whole thin slab at its k-points, surface states and underside included, so they aren't the material's own. The dipole is the whole cell's, and is positive where its positive end is on top. The room above a site is the mean distance to the inhibitors' nearest heavy atom from points 1.5, 3 and 4.5 Å above it, each counted up to 6 Å. Positions are those of the precursor and the atoms that hold it, with the vacuum along +z.", "rates": "Rates are by transition-state theory, from each named method's energies on r²SCAN+rVV10's structures, with a value for each temperature. The spread is the range of the methods' logarithms. rev-vdW-DF2 and optB88-vdW are close kin, so their agreement shows little. Gases are ideal, with their translation, rigid rotation, symmetry number and spin. Estimated vibrations come from a rule of ours, which turns a gas's rigid motions into soft vibrations and is fitted to calculated ones, so their prefactors are only typical ones. On 919 calculated states, most of them outside that fit, it misses the free energy's thermal part by 12% on average (about 13-fold in a rate at 280 °C), and by far more with bulky ligands, so it's shifted to match a like calculated state where there is one. For a bulky precursor that is bonded or reacting on an insulator's layer, that shift instead comes from fits of ours to how tightly its structure is held, made on about 4,000 calculated states. With each face left out in turn, they miss those states' thermal part by 5% on average (about threefold in a rate at 250 °C). They're less sure in the most crowded states, and at a top that is no saddle. Every site is taken to cover 0.2 nm², to match the calculated one, to ignore its neighbours and to trap each molecule that strikes it while it's empty. Desorption follows from that by detailed balance. “At once” marks a constant over kT/h, about 10¹³ s⁻¹, where this theory fails and no spread is given. A reaction's rate is how fast an unreacted site is converted for good, if that were its only reaction. A product can fall back until its by-product leaves, or until a further step uses it up, which is assumed to take a second. Only the time that a site spends unreacted is counted, so a rate can exceed that step's. The rate includes the wait for a molecule, so it can't exceed the collisions, and methods that all reach that limit may still differ on the barrier. Tunnelling, other conformers and a weakly bound molecule's free gliding are left out, so the spread isn't the whole error. These are single steps on an ideal face, and not rates of growth."}, "known_errors": ["This method's transition states missed our check against measurements: r²SCAN+rVV10 put 18 of 19, mostly of small molecules on silicon and metals, lower against the gas than experiments do, and was off by 0.38 eV on average (76% of their mean size, or 3.7 decades in a rate at 250 °C), and rev-vdW-DF2 by 0.30 eV (59%). A second check judged r²SCAN+rVV10's mean errors by pass marks that we fixed beforehand. Its measurements are mostly of small molecules, and its desorptions mostly of weakly bound ones, near 200 K. The 55 free-energy barriers to desorption from metals were 22% off, mostly too high, which passes, but is no better than guessing one value for all (rev-vdW-DF2 was 30% off, mostly too low, and misses). Without Au and Ag r²SCAN+rVV10's error is 32%, which would miss. The 31 on bare oxides and graphite were 18% off, which passes (rev-vdW-DF2 was 29% off, and misses). The 20 prefactors of desorption were 1.5 decades off, mostly too high, which only just passes, but is no better than guessing one value for all. The 16 free-energy barriers to a first reaction on metals were 26% off, mostly too low, which misses (rev-vdW-DF2 was 26% off, mostly too low, and misses). The 14 free-energy barriers to a layer's decomposition on metals were 51% off, mostly too high, which misses, and is no better than guessing one value for all (rev-vdW-DF2 was 50% off, and misses). The worst was four times too high, in a perfect layer that left its fragments no free site, and 3 more layers gave no value. The 10 chances that a precursor reacts at a collision were 4.2 decades off, too high in 8, which misses, and is no better than guessing one value for all (rev-vdW-DF2 was 4.0 decades off, too high in 8, and misses). About half of those references are our estimates from the dose that saturates a face, whereas the calculation is for its best site. The 12 chances that H₂ or CH₄ reacts at a collision with a metal were 1.6 decades off, too high in 12, which passes (rev-vdW-DF2 was 1.0 decades off, too high in 10, and passes). The 43 full layers' densities were 27% off, which misses. On metals the outcome was right for 42 of 43 molecules that react on heating, and 18 of 27 that leave whole, which misses. Another 5 of its slowest cases hadn't ended. No rate was checked for a precursor of Mo, Ru or Hf, on a native oxide, or for any precursor on a layer.", "The layer is one packing in a small periodic cell, on an ideal slab, and a missing molecule repeats in every cell. A real layer has a range of gaps, and boundaries and dirt, and can spread aside to make room. A co-reactant can also change it, as by hydrolysing a silane's remaining ligands. So these numbers don't say whether a real film grows. No barrier in a layer has been checked against a measurement.", "Forty cases on layers were searched again, from another seed and with twice the effort. In r²SCAN+rVV10, 76 bound states moved by 0.06 eV on average (5% of the binding), and three were lower by 0.2 to 0.9 eV. 126 reactions' tops moved by 0.15 eV (13% of their mean distance from the gas's level): 12 were lower by 0.2 to 1.3 eV, and 14 higher by 0.2 to 1.0. So the fastest rate at 250 °C moved over a hundredfold on 17 of 75 faces. Both searches share their potentials and their rules for sites, and can miss the same path.", "Outside the rates, energies are electronic ones, extrapolated to no smearing, with no zero-point, thermal or entropy terms and no spin–orbit coupling. They hold for this slab and coverage, and the slab's size wasn't varied for this case.", "These are calculated steps on ideal slabs, and no forecast of whether or where a film grows, even where the methods agree. A rule that we built on such steps called 22 of 50 published cases of selective deposition rightly (44%), where always saying “no selectivity” gets 25."], "on_the_full_layer": {"the_layer_alone": {"room_above_the_roomiest_site_Å": 3.0, "gap_eV": {"r²SCAN+rVV10": 3.17, "HSE06-D3(BJ)": 3.98}, "band_edges_from_the_vacuum_eV": {"r²SCAN+rVV10": {"highest_filled": -5.61, "lowest_empty": -2.44}, "HSE06-D3(BJ)": {"highest_filled": -6.06, "lowest_empty": -2.08}}, "dipole_e_Å": -0.24}, "binding": {"value": {"quantity": "adsorption energy of the whole precursor, which is negative where it binds", "eV": {"r²SCAN+rVV10": -0.9, "HSE06-D3(BJ)": -0.91, "optB88-vdW": -1.11, "rev-vdW-DF2": -0.75, "ωB97M-V": -1.07}, "agreement": "The slab's 5 methods with dispersion agree on the sign, and span 0.36 eV, or 40% of r²SCAN+rVV10's value."}, "held_by": "no bond or hydrogen bond, going by distances", "shortest_distances_Å": {"its Ru to an inhibitor's H": 3.02}, "height_of_its_Ru_above_the_undisturbed_layer's_highest_heavy_atom_Å": 0.2, "bader_charge_of_the_bound_molecule_e": 0.02}, "reactions": [{"sort": "exchange of its EtCp with the face's O–H", "equation": "O–H* + Ru(EtCp)₂ → O–Ru(EtCp)* + EtCpH"}, {"sort": "an attack at the S that anchors the inhibitor, with a ligand going to the face's Zr", "equation": "[C₄H₉S]* + Ru(EtCp)₂ → EtCp* + [C₄H₉S]Ru(EtCp)", "outcome": "Its products lie above any top that was found, so it rises to them.", "doubts": ["Some of these results are doubtful; see the notes after them."], "values": [{"quantity": "reaction energy with its last product in the gas, from the layer and the gas apart", "eV": {"r²SCAN+rVV10": 2.28, "HSE06-D3(BJ)": 2.43, "optB88-vdW": 2.21, "rev-vdW-DF2": 2.29, "ωB97M-V": 2.53}, "agreement": "The slab's 5 methods with dispersion agree on the sign, and span 0.32 eV, or 14% of r²SCAN+rVV10's value."}], "states": [{"state": "the surface without what leaves", "energy_eV": 2.28, "lengths_Å": {"C176–Zr104": 2.7}, "bonded_neighbours_Å": {"Zr104": "O83 2.06, O106 2.15, O109 2.17, O113 2.17, O87 2.19, O115 2.19, C176 2.70", "C176": "H183 1.09, C177 1.42, C182 1.42, Zr104 2.70", "C177": "C180 1.40, C176 1.42, C178 1.49", "C180": "H189 1.09, C177 1.40, C181 1.42", "C182": "H191 1.08, C181 1.42, C176 1.42, Zr99 2.85"}, "bader_charges_e": {"Zr104": 2.65, "C176": -0.2, "C177": -0.02, "C180": -0.11, "C181": -0.25, "C182": -0.2}, "gap_eV": {"r²SCAN+rVV10": 2.85, "HSE06-D3(BJ)": 3.58}, "dipole_e_Å": -0.21}], "positions_Å": {"the surface without what leaves": "O83 6.11 6.50 13.18; O87 3.30 7.36 13.46; Zr99 2.09 5.74 14.30; Zr104 5.05 7.25 14.78; O106 4.15 5.30 14.71; O109 6.49 8.88 14.80; O113 4.01 9.13 15.13; O115 6.81 6.34 15.72; C176 4.12 6.66 17.25; C177 4.29 5.30 17.60; C178 5.53 4.69 18.18; C179 5.30 4.08 19.56; C180 3.07 4.65 17.38; C181 2.12 5.60 16.91; C182 2.77 6.85 16.84; H183 4.81 7.46 17.49; H184 5.95 3.93 17.50; H185 6.29 5.46 18.25; H186 5.00 4.85 20.27; H187 6.20 3.59 19.93; H188 4.50 3.33 19.53; H189 2.88 3.60 17.58; H190 1.05 5.46 16.88; H191 2.28 7.81 16.73"}, "notes_on_the_results": {"doubts": ["The surface without what leaves was built afresh from the undisturbed layer, which gave a lower form than the search's own. No path to that form was searched.", "In the learned potential its products didn't keep the equation's bonds while they lay together on the surface, so only their energy apart is given."]}}], "not_searched": ["The clean face's reaction Ru(EtCp)₂ → Ru(EtCp)* + EtCp* wasn't searched here."], "rates": {"celsius": [150, 250, 350], "gas_pressure_Pa": 10, "log10_collisions_with_a_site_per_second": [4.2, 4.1, 4.1], "the_whole_molecule": {"vibrations": "estimated", "entropy_of_adsorption_J_per_mol_K_at_250_C_and_1_bar": -198, "desorption": {"log10_prefactor_per_second_at_250_C": 18.2, "arrhenius_activation_energy_eV_at_250_C": {"r²SCAN+rVV10": 0.78, "rev-vdW-DF2": 0.64, "optB88-vdW": 0.99, "HSE06-D3(BJ)": 0.8, "ωB97M-V": 0.96}, "log10_rate_constant_per_second": {"r²SCAN+rVV10": [8.9, 10.7, 11.9], "rev-vdW-DF2": [10.6, 12.1, 13.1], "optB88-vdW": [6.4, 8.7, 10.2], "HSE06-D3(BJ)": [8.7, 10.5, 11.8], "ωB97M-V": [6.8, 9.0, 10.5], "spread": [4.2, 3.4, 2.9]}}, "log10_share_of_sites_taken_if_it_did_not_react": {"r²SCAN+rVV10": [-4.7, -6.6, -7.8], "rev-vdW-DF2": [-6.4, -8.0, -9.0], "optB88-vdW": [-2.2, -4.5, -6.1], "HSE06-D3(BJ)": [-4.5, -6.4, -7.7], "ωB97M-V": [-2.7, -4.9, -6.4], "spread": [4.2, 3.5, 2.9]}}, "reactions": [{"equation": "O–H* + Ru(EtCp)₂ → O–Ru(EtCp)* + EtCpH"}, {"equation": "[C₄H₉S]* + Ru(EtCp)₂ → EtCp* + [C₄H₉S]Ru(EtCp), where the inhibitor's group is in square brackets", "note": "Its energy rises all the way to its products, with no transition state.", "vibrations": "estimated", "log10_chance_that_a_colliding_molecule_reacts_before_it_leaves": {"r²SCAN+rVV10": [-26.7, -21.5, -18.0], "rev-vdW-DF2": [-26.8, -21.6, -18.1], "optB88-vdW": [-25.9, -20.9, -17.5], "HSE06-D3(BJ)": [-28.5, -23.0, -19.3], "ωB97M-V": [-29.7, -24.0, -20.1], "spread": [3.8, 3.1, 2.6]}, "log10_rate_per_site_per_second_if_it_were_the_only_reaction": {"r²SCAN+rVV10": [-22.5, -17.4, -13.9], "rev-vdW-DF2": [-22.6, -17.5, -14.0], "optB88-vdW": [-21.7, -16.7, -13.4], "HSE06-D3(BJ)": [-24.4, -18.9, -15.2], "ωB97M-V": [-25.5, -19.8, -16.0], "spread": [3.8, 3.1, 2.6]}}]}}, "on_the_layer_with_one_molecule_missing": {"the_layer_alone": {"room_above_the_roomiest_site_Å": 3.4, "gap_eV": {"r²SCAN+rVV10": 3.26, "HSE06-D3(BJ)": 4.08}, "band_edges_from_the_vacuum_eV": {"r²SCAN+rVV10": {"highest_filled": -5.57, "lowest_empty": -2.31}, "HSE06-D3(BJ)": {"highest_filled": -6.02, "lowest_empty": -1.94}}, "dipole_e_Å": -0.15}, "binding": {"value": {"quantity": "adsorption energy of the whole precursor, which is negative where it binds", "eV": {"r²SCAN+rVV10": -1.07, "HSE06-D3(BJ)": -1.31, "optB88-vdW": -1.34, "rev-vdW-DF2": -0.96, "ωB97M-V": -1.25}, "agreement": "The slab's 5 methods with dispersion agree on the sign, and span 0.38 eV, or 36% of r²SCAN+rVV10's value."}, "held_by": "no bond or hydrogen bond, going by distances", "shortest_distances_Å": {"its H to the face's Zr": 2.98}, "height_of_its_Ru_above_the_undisturbed_layer's_highest_heavy_atom_Å": -0.9, "bader_charge_of_the_bound_molecule_e": -0.02, "changes_among_the_surface's_own_bonds": "Zr104–S153 formed"}, "reactions": [{"sort": "exchange of its EtCp with the face's O–H", "equation": "O–H* + Ru(EtCp)₂ → O–Ru(EtCp)* + EtCpH"}, {"sort": "an attack at the S that anchors the inhibitor, with a ligand going to the face's Zr", "equation": "[C₄H₉S]* + Ru(EtCp)₂ → EtCp* + [C₄H₉S]Ru(EtCp)", "outcome": "Its products lie above any top that was found, so it rises to them.", "doubts": ["Some of these results are doubtful; see the notes after them."], "values": [{"quantity": "reaction energy with all the products on the surface, from the layer and the gas apart", "eV": {"r²SCAN+rVV10": 0.68, "HSE06-D3(BJ)": 0.65, "optB88-vdW": 0.4, "rev-vdW-DF2": 0.77, "ωB97M-V": 0.93}, "agreement": "The slab's 5 methods with dispersion agree on the sign, and span 0.53 eV, or 78% of r²SCAN+rVV10's value."}, {"quantity": "reaction energy with its last product in the gas, from the layer and the gas apart", "eV": {"r²SCAN+rVV10": 2.18, "HSE06-D3(BJ)": 2.34, "optB88-vdW": 2.08, "rev-vdW-DF2": 2.18, "ωB97M-V": 2.45}, "agreement": "The slab's 5 methods with dispersion agree on the sign, and span 0.37 eV, or 17% of r²SCAN+rVV10's value."}], "states": [{"state": "the products on the surface", "energy_eV": 0.68, "lengths_Å": {"Ru163–S153": 2.38, "C164–Zr104": 2.45, "Ru163–C164": 3.09, "Ru163–C165": 3.23, "Ru163–C168": 2.7, "Ru163–C169": 2.15, "Ru163–C170": 2.25}, "height_of_its_Ru_above_the_undisturbed_layer's_highest_heavy_atom_Å": -1.5, "bonded_neighbours_Å": {"Zr104": "O109 2.09, O83 2.09, O116 2.19, O113 2.19, O87 2.22, O106 2.30, H171 2.27, C164 2.45", "S153": "C152 1.83, Ru163 2.38, Zr99 2.73", "Ru163": "C186 2.11, C180 2.12, C169 2.15, C181 2.17, C185 2.19, C184 2.21, C170 2.25, S153 2.38", "C164": "H171 1.11, C165 1.43, C170 1.48, Zr104 2.45", "C165": "C168 1.40, C164 1.43, C166 1.49", "C168": "H177 1.08, C165 1.40, C169 1.43", "C169": "H178 1.08, C170 1.42, C168 1.43, Ru163 2.15", "C170": "H179 1.08, C169 1.42, C164 1.48, Ru163 2.25"}, "bader_charges_e": {"Zr104": 2.64, "S153": -0.5, "Ru163": 0.71, "C164": -0.27, "C165": -0.02, "C168": -0.12, "C169": -0.13, "C170": -0.13}, "gap_eV": {"r²SCAN+rVV10": 2.1, "HSE06-D3(BJ)": 2.96}, "dipole_e_Å": 0.24}, {"state": "the surface without what leaves", "energy_eV": 2.18, "lengths_Å": {"C164–Zr104": 2.74}, "bonded_neighbours_Å": {"Zr104": "O83 2.06, O106 2.16, O87 2.18, O113 2.18, O109 2.18, O116 2.20, C164 2.74", "C164": "H171 1.09, C170 1.42, C165 1.42, Zr104 2.74", "C165": "C168 1.40, C164 1.42, C166 1.49", "C168": "H177 1.08, C165 1.40, C169 1.42", "C169": "H178 1.08, C170 1.41, C168 1.42, Zr99 2.59", "C170": "H179 1.08, C169 1.41, C164 1.42"}, "bader_charges_e": {"Zr104": 2.65, "C164": -0.2, "C165": -0.01, "C168": -0.11, "C169": -0.24, "C170": -0.15}, "gap_eV": {"r²SCAN+rVV10": 2.87, "HSE06-D3(BJ)": 3.61}, "dipole_e_Å": -0.2}], "notes_on_the_results": {"doubts": ["The surface without what leaves was built afresh from the undisturbed layer, which gave a lower form than the search's own. No path to that form was searched."]}}], "not_searched": ["The clean face's reaction Ru(EtCp)₂ → Ru(EtCp)* + EtCp* wasn't searched here."], "rates": {"celsius": [150, 250, 350], "gas_pressure_Pa": 10, "log10_collisions_with_a_site_per_second": [4.2, 4.1, 4.1], "the_whole_molecule": {"vibrations": "estimated", "entropy_of_adsorption_J_per_mol_K_at_250_C_and_1_bar": -198, "desorption": {"log10_prefactor_per_second_at_250_C": 18.2, "arrhenius_activation_energy_eV_at_250_C": {"r²SCAN+rVV10": 0.95, "rev-vdW-DF2": 0.85, "optB88-vdW": 1.23, "HSE06-D3(BJ)": 1.2, "ωB97M-V": 1.13}, "log10_rate_constant_per_second": {"r²SCAN+rVV10": [6.8, 9.0, 10.5], "rev-vdW-DF2": [8.1, 10.0, 11.3], "optB88-vdW": [3.6, 6.4, 8.3], "HSE06-D3(BJ)": [3.9, 6.7, 8.5], "ωB97M-V": [4.7, 7.3, 9.1], "spread": [4.5, 3.6, 3.0]}}, "log10_share_of_sites_taken_if_it_did_not_react": {"r²SCAN+rVV10": [-2.7, -4.9, -6.4], "rev-vdW-DF2": [-3.9, -5.9, -7.3], "optB88-vdW": [-0.1, -2.3, -4.2], "HSE06-D3(BJ)": [-0.2, -2.5, -4.4], "ωB97M-V": [-0.7, -3.2, -5.0], "spread": [3.8, 3.6, 3.1]}}, "reactions": [{"equation": "O–H* + Ru(EtCp)₂ → O–Ru(EtCp)* + EtCpH"}, {"equation": "[C₄H₉S]* + Ru(EtCp)₂ → EtCp* + [C₄H₉S]Ru(EtCp), where the inhibitor's group is in square brackets", "note": "Its energy rises all the way to its products, with no transition state.", "vibrations": "estimated", "log10_chance_that_a_colliding_molecule_reacts_before_it_leaves": {"r²SCAN+rVV10": [-25.6, -20.6, -17.2], "rev-vdW-DF2": [-25.6, -20.6, -17.2], "optB88-vdW": [-23.9, -19.6, -16.4], "HSE06-D3(BJ)": [-26.9, -22.1, -18.5], "ωB97M-V": [-28.7, -23.2, -19.4], "spread": [4.8, 3.6, 3.0]}, "log10_rate_per_site_per_second_if_it_were_the_only_reaction": {"r²SCAN+rVV10": [-21.4, -16.5, -13.1], "rev-vdW-DF2": [-21.4, -16.5, -13.1], "optB88-vdW": [-20.5, -15.5, -12.3], "HSE06-D3(BJ)": [-23.2, -17.9, -14.4], "ωB97M-V": [-24.7, -19.0, -15.3], "spread": [4.2, 3.5, 3.0]}}]}}, "notes_on_the_results": {"doubts": ["Every OH bridges two Zr, whereas half of those on the like face of HfO₂ are terminal, so the two differ in their sites as well as their cation."]}, "run_times": ["annealing of the layer with the learned potential PET-MAD and D3(BJ), 2 runs (162 to 174 atoms): 371 to 385 s each on 16 vCPUs (Intel Xeon).", "search for the precursor's poses on the layer with the learned potential PET-MAD and D3(BJ), 2 runs (195 to 207 atoms): 796 to 904 s each on 16 vCPUs (Intel Xeon).", "search for the precursor's reaction in the layer with the learned potential PET-MAD and D3(BJ), 4 runs (195 to 207 atoms): 3,756 to 4,681 s each on 16 vCPUs (AMD EPYC, Intel Xeon).", "r²SCAN+rVV10 relaxation of a molecule in the DFT code, with the learned potential PET-MAD choosing the steps, 4 runs (31 to 33 atoms): 48 to 406 s each on 16 vCPUs (AMD EPYC).", "r²SCAN+rVV10 single point of a molecule in the DFT code, with a search for lower electronic states, 3 runs (31 to 33 atoms): 36 to 85 s each on 16 vCPUs (AMD EPYC).", "r²SCAN+rVV10 relaxation, with the learned potential PET-MAD choosing the steps, 26 runs (162 to 207 atoms): 40 to 477 s each on 16 vCPUs (AMD EPYC, Intel Xeon).", "anneals by molecular dynamics, and relaxations with a learned potential, and not DFT, 6 runs (195 to 207 atoms): 122 to 193 s each on one shared H100.", "r²SCAN+rVV10 single point, with a search for lower electronic states, 17 runs (162 to 207 atoms): 151 to 754 s each on 16 vCPUs (AMD EPYC, Intel Xeon).", "r²SCAN+rVV10 search for a saddle in the DFT code, with the learned potential PET-MAD choosing the steps, 2 runs (195 to 207 atoms): 729 to 878 s each on 16 vCPUs (AMD EPYC).", "r²SCAN+rVV10 relaxation of a molecule in the DFT code, with the learned potential PET-MAD choosing the steps (17 atoms): 26 s on 8 vCPUs (AMD EPYC).", "r²SCAN+rVV10 single point of a molecule in the DFT code, with a search for lower electronic states (17 atoms): 52 s on 8 vCPUs (AMD EPYC).", "r²SCAN+rVV10 held relaxation, with the learned potential PET-MAD choosing the steps, 4 runs (195 to 207 atoms): 133 to 205 s each on 16 vCPUs (AMD EPYC).", "rev-vdW-DF2 single point, with a search for lower electronic states, 4 runs (162 to 176 atoms): 62 to 131 s each on 16 vCPUs (AMD EPYC).", "optB88-vdW single point, with a search for lower electronic states, 4 runs (162 to 176 atoms): 64 to 108 s each on 16 vCPUs (AMD EPYC).", "HSE06-D3(BJ) single point, with a search for lower electronic states, 2 runs (162 to 174 atoms): 25 s each on one H200.", "ωB97M-V single point, with a search for lower electronic states, 2 runs (162 to 174 atoms): 48 to 57 s each on one H200.", "rev-vdW-DF2 single point of a molecule in the DFT code, with a search for lower electronic states, 3 runs (31 to 33 atoms): 32 to 41 s each on 16 vCPUs (AMD EPYC, Intel Xeon).", "optB88-vdW single point of a molecule in the DFT code, with a search for lower electronic states, 3 runs (31 to 33 atoms): 22 to 37 s each on 16 vCPUs (AMD EPYC).", "HSE06-D3(BJ) single point of a molecule in the DFT code, with a search for lower electronic states, 3 runs (31 to 33 atoms): 10 to 14 s each on one H200.", "ωB97M-V single point of a molecule in the DFT code, with a search for lower electronic states, 3 runs (31 to 33 atoms): 20 to 25 s each on one H200.", "rev-vdW-DF2 single point of a molecule in the DFT code, with a search for lower electronic states (17 atoms): 24 s on 8 vCPUs (AMD EPYC).", "optB88-vdW single point of a molecule in the DFT code, with a search for lower electronic states (17 atoms): 18 s on 8 vCPUs (AMD EPYC).", "HSE06-D3(BJ) single point of a molecule in the DFT code, with a search for lower electronic states (17 atoms): 34 s on 8 vCPUs (AMD EPYC).", "ωB97M-V single point of a molecule in the DFT code, with a search for lower electronic states (17 atoms): 67 s on 8 vCPUs (AMD EPYC).", "rev-vdW-DF2 single points on 6 structures in the DFT code, with a search for lower electronic states (207 atoms): 1,415 s on 16 vCPUs (Intel Xeon).", "optB88-vdW single points on 6 structures in the DFT code, with a search for lower electronic states (207 atoms): 647 s on 16 vCPUs (AMD EPYC).", "HSE06-D3(BJ) single points on 6 structures in the DFT code, with a search for lower electronic states (207 atoms): 134 s on one H200.", "ωB97M-V single points on 6 structures in the DFT code, with a search for lower electronic states (207 atoms): 379 s on one H200.", "rev-vdW-DF2 single points on 7 structures in the DFT code, with a search for lower electronic states (195 atoms): 758 s on 16 vCPUs (AMD EPYC).", "optB88-vdW single points on 7 structures in the DFT code, with a search for lower electronic states (195 atoms): 854 s on 16 vCPUs (AMD EPYC).", "HSE06-D3(BJ) single points on 7 structures in the DFT code, with a search for lower electronic states (195 atoms): 146 s on one H200.", "ωB97M-V single points on 7 structures in the DFT code, with a search for lower electronic states (195 atoms): 444 s on one H200.", "HSE06-D3(BJ) single point, with a search for lower electronic states, 2 runs (164 to 176 atoms): 396 to 437 s each on 16 vCPUs (AMD EPYC).", "ωB97M-V single point, with a search for lower electronic states, 2 runs (164 to 176 atoms): 1,429 to 3,201 s each on 16 vCPUs (AMD EPYC, Intel Xeon)."]}